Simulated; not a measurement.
{"step": "AlH(CH3)2* → Al(CH3)2* + H*", "covered_by": "Cl*, 12 in the cell, or 8.8 a nm²", "face": "γ-TiAl(110)", "about": "Part of a network of reactions for the thermal atomic layer deposition of TiAl on itself. The slab was cut from the crystal at rev-vdW-DF2's lattice (a = 2.808, c = 4.064 Å), and is 8.4 Å thick, with its lowest 57% of atoms held and Al outermost. Its indices are those of the usual four-atom cell, whose a is √2 times that one. In rev-vdW-DF2 it had the lowest surface energy, by only 1 to 3%, of 8 endings of 5 low-index faces that aren't polar, each in its smallest cell, at chemical potentials midway between those of the film's equilibria with its two neighbouring solids. In rev-vdW-DF2's tests of this slab with Cl, CO and an adatom, a finer k-mesh than the energies' moved an energy of adsorption by up to 0.02 eV (1.3%), a wider cell (where the site was the same) by 0.02 eV (1.4%), and more held layers by 0.09 eV (6.0%), where the percentages are of those energies' mean size. The film is taken to be this form of the crystal, though it may grow in another, or be amorphous. The clean slab has no moment in rev-vdW-DF2, but r²SCAN+rVV10 has a magnetic state that is 5 meV an atom lower, which isn't used.", "method": "Plane-wave PAW DFT in our DFT code. rev-vdW-DF2 made the structures and vibrations, from starts that learned potentials proposed, and r²SCAN+rVV10, optB88-vdW and RPBE are single points on those structures. optB88-vdW is close kin to rev-vdW-DF2, so their agreement shows little. RPBE has no dispersion, so it binds large fragments too weakly, to the slab and to each other. A star marks what is adsorbed. Energies are electronic, with no zero-point energy unless they say so. PET-MAD ran with D3 dispersion. The slab is Al48Ti36, with its lowest 48 atoms held, in a cell of 1.37 nm² by 27.5 Å, with a dipole correction. Its k-mesh is 2×2 shifted for structures and 3×3 for energies, which are extrapolated from a Gaussian smearing of 0.2 eV. Each energy had a search for lower electronic states. rev-vdW-DF2's also tested for a magnet, and the other methods have spin only where it found one. In a bond or a structure the slab's atoms are marked (s) and the layer's (l), and z is from the slab's highest atom under the layer alone. Atoms count as bonded within 1.22 times the sum of their covalent radii plus 0.1 Å, and hollows of different stacking aren't told apart. Wavenumbers are with the slab held still, so by the reduced mass the stretch of a bond to one of its atoms is too low, by up to about half where that atom is much the lighter. The layer is held still too, so the stretch of a heavy atom's bond to one of its light atoms can be several times too low. The layer's copies are spectators, and whatever the equation names is added to them. Every structure has that same count, which stay whole on the slab but are arranged anew, and its energy is taken against the layer alone, as its own search arranged it, which needn't be the lowest way. What is added can squeeze the spectators into the rest of a small cell, which can cost more than on a wide face at this coverage. Only a metal atom that is added, bare or in a complex, may bond to spectators, and not if one of its ligands is their like. Any other bond to one counts as another species, and so as another step. Whether such a layer would form, or last at a process's temperature, isn't tested here. Each reactant and product is at its lowest found, in a cell of its own with the whole layer. But AlH(CH3)2* was sought by landing the free molecule, so a lower form may lie behind a barrier. A path may pass through such a form, and the values still count from the given one.", "the_layer_alone_in_rev-vdW-DF2": {"copies_by_their_bonds": {"Cl to 2 Al": 4, "Cl to 1 Al": 4, "Cl to 1 Al and 2 Ti": 2, "Cl to 2 Al and 2 Ti": 2}, "it_rebuilds_the_face": "It moves atoms of the slab by up to about 1.4 Å."}, "search": "The learned potential PET-MAD began 18 scans and 40 guesses with the bonds half made, tried tops in 64 further arrangements of the spectators, and refined the lowest. DFT tried 2 of its lowest paths, and a lower one may exist. Moves between sites, of the spectators too, are taken to be faster than the step.", "known_errors": ["Against 15 barriers of small molecules on Ru, Rh, Ir and NiAl, derived from measurements (three are those of functionals that match molecular beams, one of them RPBE), the mean absolute error was 0.41 eV (46% of the mean size) in rev-vdW-DF2, 0.50 (55%) in r²SCAN+rVV10, 0.35 (39%) in optB88-vdW and 0.16 (18%) in RPBE. On average rev-vdW-DF2 put the 7 from the gas 0.56 eV (77%) too low, the 5 splittings on the surface 0.29 eV (31%) too low and the 3 recombinations 0.28 eV (22%) too high. In rev-vdW-DF2, 29 differences between them of over 0.2 eV (0.87 on average) were 58% off, and 86% had the right sign. So rev-vdW-DF2 missed our pass mark (0.2 eV and 25%, with differences under 50% off and 85% right in sign). RPBE met it. Trends between faces are barely tested. No measured case had a halogen, a precursor or a large ligand, or was on Mo or a silicide.", "In all 26 whole reactions that were checked against tabulated enthalpies (of metal halides, carbonyls and RuO₄), all four methods put the way from the gaseous precursor to the film too far uphill, by a mean 1.6 to 1.9 eV a molecule (47% to 57% of the mean size). Their spread doesn't show this error, and how it's shared among the steps is unknown.", "That check is of clean faces. Among spectators only two values were checked, water's binding among O on Ru and CO's barrier to burning among O on Rh (with 0.44 of a layer, against the measured 0.5), and the mean absolute error was 0.18 eV (20% of the mean size) in rev-vdW-DF2, 0.33 (37%) in r²SCAN+rVV10, 0.18 (21%) in optB88-vdW and 0.27 (30%) in RPBE. These are too few for a pass.", "A lower arrangement may exist. A fragment that is no step's reactant has seldom had such a start.", "Of 161 random states and tops on covered faces, a search twice as long from another seed found one lower by over 0.1 eV for 29 (18%), by 1.12 eV at most, and only a higher one for 25. It found one for 1 of the 2 that had none.", "In 14 random cases with no spin in the narrower cells, VASP's r²SCAN+rVV10 gave the saddles' heights over their two ends within 0.008 eV of this program's on average (1.0% of their mean size), and 0.04 eV at worst."], "outcome": "The top is a saddle that was converged on DFT's forces, with a negative curvature along its mode. DFT relaxations from its two sides gave the structures before and after it. Those could stop at 0.05 eV/Å, so either may be a shelf and no true minimum.", "top_above_the_reactants_eV": {"covered": {"rev-vdW-DF2": 0.6, "r²SCAN+rVV10": 0.65, "optB88-vdW": 0.63, "RPBE": 0.57, "range": "0.08 eV, 13% of their mean size (0.05 eV without RPBE)"}, "clean": {"rev-vdW-DF2": 0.04, "r²SCAN+rVV10": 0.02, "optB88-vdW": 0.04, "RPBE": 0.04}}, "top_above_the_free_molecule_eV": {"covered": {"rev-vdW-DF2": -0.88, "r²SCAN+rVV10": -0.93, "optB88-vdW": -0.96, "RPBE": -0.09, "range": "0.87 eV, 122% of their mean size (0.08 eV without RPBE)", "signs": "agree"}, "clean": {"rev-vdW-DF2": -1.55, "r²SCAN+rVV10": -1.79, "optB88-vdW": -1.45, "RPBE": -0.81}}, "top_above_the_products_eV": {"covered": {"rev-vdW-DF2": 0.74, "r²SCAN+rVV10": 0.73, "optB88-vdW": 0.71, "RPBE": 0.67, "range": "0.07 eV, 10% of their mean size (0.03 eV without RPBE)"}, "clean": {"rev-vdW-DF2": 0.25, "r²SCAN+rVV10": 0.22, "optB88-vdW": 0.28, "RPBE": 0.29}}, "reaction_energy_eV": {"covered": {"rev-vdW-DF2": -0.14, "r²SCAN+rVV10": -0.08, "optB88-vdW": -0.07, "RPBE": -0.1, "range": "0.07 eV, of values near zero (0.07 eV without RPBE)", "signs": "agree"}, "clean": {"rev-vdW-DF2": -0.22, "r²SCAN+rVV10": -0.19, "optB88-vdW": -0.24, "RPBE": -0.26}}, "rise_of_the_top_from_the_clean_face_eV": {"rev-vdW-DF2": 0.66, "r²SCAN+rVV10": 0.86, "optB88-vdW": 0.5, "RPBE": 0.72, "range": "0.36 eV, 53% of their mean size (0.36 eV without RPBE)", "signs": "agree"}, "rates": {"about": "By transition-state theory, at kT/h over the highest in free energy of the top and the two sides, with no tunnelling, diffusion or count of equivalent paths. Where two fragments meet, a constant is per site, and is to be multiplied by both coverages. The adsorbate's atoms vibrate harmonically on a rigid slab, with imaginary modes and those under 50 cm⁻¹ raised to that, which understates the entropy of what is loosely bound. They leave out the layer's own vibrations and the entropy of its arrangements.", "°C": [200, 300, 400], "forward": {"rev-vdW-DF2_zero_point_change_to_the_top_eV": -0.03, "rev-vdW-DF2_prefactor_over_the_top_at_300_°C_per_s": "3.8e+12", "log10_rate_constant_per_s": {"rev-vdW-DF2": [6.5, 7.6, 8.4], "r²SCAN+rVV10": [6.0, 7.2, 8.0], "optB88-vdW": [6.2, 7.3, 8.1], "RPBE": [6.8, 7.8, 8.6], "range": [0.8, 0.6, 0.6], "range_without_RPBE": [0.5, 0.4, 0.4]}}, "backward": {"rev-vdW-DF2_zero_point_change_to_the_top_eV": -0.03, "rev-vdW-DF2_prefactor_over_the_top_at_300_°C_per_s": "6.6e+12", "log10_rate_constant_per_s": {"rev-vdW-DF2": [5.2, 6.6, 7.6], "r²SCAN+rVV10": [5.4, 6.7, 7.7], "optB88-vdW": [5.6, 6.9, 7.8], "RPBE": [6.0, 7.2, 8.1], "range": [0.8, 0.6, 0.5], "range_without_RPBE": [0.4, 0.3, 0.2]}}, "from_the_gas": {"about": "Of an ideal gas that is trapped at every collision, and then either leaves or takes this step, on 15 sites a nm². It assumes a free way to where the path begins, which may be a ready hole in the layer, so the real chance may be orders of magnitude lower.", "collisions_per_site_and_s_at_10_Pa": [11000.0, 9600.0, 8900.0], "log10_chance_per_collision_if_the_way_in_is_free": {"rev-vdW-DF2": [0.0, 0.0, 0.0], "r²SCAN+rVV10": [0.0, 0.0, 0.0], "optB88-vdW": [0.0, 0.0, 0.0], "RPBE": [-5.2, -5.1, -5.0], "range": [5.2, 5.1, 5.0], "range_without_RPBE": [0.0, 0.0, 0.0]}}}, "in_rev-vdW-DF2": {"apart": {"AlH(CH3)2*": "H to 1 Al; Al to a spectator's Cl", "Al(CH3)2*": "it lies clear of the slab; Al to a spectator's Cl (×2)", "H*": "H to 1 Al and 2 Ti"}, "along_the_path": {"before": {"eV_against_the_top_on_the_structures_mesh": -0.59, "parting_Al1–H10_Å": 1.74, "bonded": "H to 1 Al; Al to a spectator's Cl"}, "top": {"eV_against_the_top_on_the_structures_mesh": 0.0, "parting_Al1–H10_Å": 2.2, "bonded": "H to 1 Al; Al to a spectator's Cl (×2)"}, "after": {"eV_against_the_top_on_the_structures_mesh": -0.19, "parting_Al1–H10_Å": 3.62, "bonded": "H to 1 Al; Al to a spectator's Cl (×2)"}}, "at_the_top": {"bonds_to_the_slab_Å": {"H10–Al(s)": [1.62]}, "own_bonds_Å": {"Al1–C2": 1.96, "Al1–C6": 1.96}, "bader_charge_e": 0.16, "bader_charges_e": {"Al1": 2.24, "C2": -0.7, "C6": -0.71}, "work_function_eV": {"the_layer_alone": 5.52, "with_it": 5.3}, "wavenumbers_cm-1": "40i 36i 107 119 122 138 149 178 199 476 567 585 606 615 684 690 723 1174 1184 1392 1396 1399 1404 1708 2928 2938 2994 3012 3033 3045", "to_the_nearest_spectators_Å": ["Al1–Cl(l) 2.44", "Al1–Cl(l) 2.56", "H7–Cl(l) 2.74"], "structure_Å": "Al1 0.00 0.00 3.08; C2 1.28 1.00 4.17; H3 1.99 1.61 3.60; H4 1.86 0.30 4.80; H5 0.73 1.68 4.85; C6 -1.42 -1.05 3.93; H7 -1.21 -2.13 3.92; H8 -1.50 -0.72 4.98; H9 -2.39 -0.90 3.44; H10 -1.02 -0.89 1.35; Al(s) -0.59 -0.99 -0.21; Cl(l) -1.06 1.89 1.96; Cl(l) 1.94 -0.98 1.74; Cl(l) -0.41 -3.99 2.08"}}, "notes": ["AlH(CH3)2* is bound differently on the clean face (Al to 2 Al and 2 Ti; C to 1 Al; H to 1 Al and 1 Ti), so the two faces' values are of unlike states.", "Al(CH3)2* is bound differently on the clean face (Al to 4 Al and 1 Ti), so the two faces' values are of unlike states.", "The two faces' tops are bound in unlike ways, so their difference includes a change of path."], "doubts": ["The barrier to getting through the layer from the gas has no estimate here, and may be what limits this step.", "Some of these results are doubtful; see the notes after them."], "notes_on_the_results": {"doubts": ["AlH(CH3)2*, with the layer, moves an atom of the slab by about 1.8 Å, so it doesn't simply lie on the face as that was cut.", "On PET-MAD 13 of 112 starts of AlH(CH3)2* broke up, so it may split where it reaches the slab, as most of those starts put it in a ready hole in the layer. Its state is only the lowest that stayed whole.", "Al(CH3)2*, with the layer, moves an atom of the slab by about 1.88 Å, so it doesn't simply lie on the face as that was cut.", "In rev-vdW-DF2 5 of 7 starts of Al(CH3)2* on the clean face didn't stay as they were. The lowest of those became Al(CH3)* + CH3*, 0.29 eV below the given state, which may be short-lived.", "H*, with the layer, moves an atom of the slab by about 1.71 Å, so it doesn't simply lie on the face as that was cut.", "In rev-vdW-DF2 1 of 5 starts of H* didn't stay as they were. The lowest of those moved an atom of the surface by 2.0 Å, 0.25 eV below the given state, which may be short-lived.", "The top, with the layer, moves an atom of the slab by about 1.67 Å, so it doesn't simply lie on the face as that was cut.", "The layer itself may not last. In rev-vdW-DF2 a structure of it in which one of the slab's atoms left its site lay 0.17 eV lower, and was set aside."]}, "run_times": ["a search for a fragment's layers with the learned potential PET-MAD (108 atoms): 5,760 s on 16 vCPUs (AMD EPYC).", "anneals by molecular dynamics, and relaxations with a learned potential, and not DFT (96 atoms): 136 s on one shared H100.", "relaxations with a learned potential, and not DFT (96 atoms): 2 s on one shared H100.", "rev-vdW-DF2 relaxation of a slab in our DFT code, 5 runs (96 atoms): 104 to 241 s each on 16 vCPUs (AMD EPYC, Intel Xeon).", "rev-vdW-DF2 single point on a slab in our DFT code, with a search for lower electronic states, 6 runs (96 to 106 atoms): 36 to 492 s each on 16 vCPUs (AMD EPYC, Intel Xeon).", "a search for a fragment's poses with the learned potential PET-MAD (94 atoms): 965 s on 16 vCPUs (AMD EPYC).", "a search for a step's saddles with the learned potential PET-MAD, 2 runs (94 to 106 atoms): 1,310 to 1,937 s each on 16 vCPUs (AMD EPYC).", "a search for a fragment's poses among spectators with the learned potential PET-MAD (106 atoms): 2,556 s on 16 vCPUs (AMD EPYC).", "rev-vdW-DF2 search for a saddle and its ends in our DFT code, with the learned potential PET-MAD choosing the steps (106 atoms): 784 s on 16 vCPUs (AMD EPYC).", "r²SCAN+rVV10 single point on a slab in our DFT code, with a search for lower electronic states, 3 runs (96 to 106 atoms): 149 to 523 s each on 16 vCPUs (AMD EPYC).", "optB88-vdW single point on a slab in our DFT code, with a search for lower electronic states, 3 runs (96 to 106 atoms): 47 to 62 s each on 16 vCPUs (AMD EPYC).", "RPBE single point on a slab in our DFT code, with a search for lower electronic states, 3 runs (96 to 106 atoms): 51 to 64 s each on 16 vCPUs (AMD EPYC, Intel Xeon).", "rev-vdW-DF2 force constants of an adsorbate by finite differences in our DFT code, 2 runs (106 atoms): 623 to 800 s each on 16 vCPUs (Intel Xeon)."]}